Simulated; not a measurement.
{"formula": "PdCuAuAl", "space_group": "F-43m", "property": "relaxed structure and formation energy", "method": {"name": "r²SCAN", "program": "our DFT code", "known_error": "On alloys and other crystals with few anions or none in our tests, it missed measured formation enthalpies by 0.05 eV per atom and volumes by 1.5% on average. Its competing phases and elements may have used any of our builds. Put on one zero, their energies agreed within 0.13 meV per atom in nine of ten, but about one magnetic run in fifty ended in another state."}, "notes": ["The values with spin–orbit coupling rest on a further run, with no atom moved. All the others leave it out. In our tests on six compounds, our DFT code and VASP differed by 0.01 eV per atom on average in the coupling's effect on the formation energy.", "The hull is built from a list of measured and predicted phases of these elements, in the same method. Most of those were relaxed by a learned potential and then loosely by DFT, which in a few left the potential's cell as it was.", "In our tests the cohesive energies of 22 transition metals missed by 0.4 eV per atom on average, and a compound carries its elements' errors in proportion.", "The states at the Fermi level are averaged over about 0.1 eV.", "The formation energy is relative to fcc Pd (ferromagnetic in r²SCAN, unlike the real metal; the moments lower that metal by about 10 meV per Pd atom), fcc Cu, fcc Au and fcc Al.", "Our list of phases has no other structure of this formula, so none was compared."], "values": {"formation_energy_eV_per_atom": -0.453, "energy_above_hull_meV_per_atom": 38, "cohesive_energy_eV_per_atom": 4.2, "band_gap_eV": 0.0, "states_at_fermi_level_per_eV_per_atom": 0.31, "unenhanced_sommerfeld_coefficient_mJ_per_K2_per_mol_of_atoms": 0.72, "density_g_per_cm3": 11.43, "volume_Å3_per_atom": 14.31, "magnetic_order": "none", "formation_energy_with_spin_orbit_eV_per_atom": -0.463, "band_gap_with_spin_orbit_eV": 0.0, "states_at_fermi_level_with_spin_orbit_per_eV_per_atom": 0.31, "dimensions_of_bonding": 3, "is_polar": false, "nearest_neighbours_Å": {"Cu–Au": 2.65, "Pd–Al": 2.65, "Pd–Cu": 2.65}, "neighbours": {"Pd": "4 Cu at 2.65 Å, 4 Al at 2.65 Å and 6 Au at 3.06 Å", "Cu": "4 Pd at 2.65 Å, 4 Au at 2.65 Å and 6 Al at 3.06 Å", "Au": "4 Cu at 2.65 Å, 4 Al at 2.65 Å and 6 Pd at 3.06 Å", "Al": "4 Pd at 2.65 Å, 4 Au at 2.65 Å and 6 Cu at 3.06 Å"}, "lowest_mixture_of_other_formulas": [{"formula": "PdAl", "space_group": "P2_13", "share_of_atoms": 0.5, "formation_energy_eV_per_atom": -0.926, "structure_is_from": "the Materials Project"}, {"formula": "CuAu", "space_group": "P4/mmm", "share_of_atoms": 0.5, "formation_energy_eV_per_atom": -0.055, "structure_is_from": "the Materials Project"}], "energy_above_that_mixture_meV_per_atom": 38}, "structure": {"cell": {"a": 6.118}, "sites": [["Pd", "4a", 0, 0, 0], ["Cu", "4c", 0.25, 0.25, 0.25], ["Au", "4b", 0.5, 0.5, 0.5], ["Al", "4d", 0.75, 0.75, 0.75]], "relaxed_in": "r²SCAN", "before_relaxation": {"source": "a calculated one from the Alexandria database", "space_group": "I-4m2", "cell": {"a": 4.037, "c": 7.268}, "sites": [["Pd", "2a", 0, 0, 0], ["Cu", "2c", 0, 0.5, 0.25], ["Au", "2b", 0, 0, 0.5], ["Al", "2d", 0, 0.5, 0.75]]}}, "notes_on_the_results": {"notes": ["DFT reaches this structure both by itself and after a learned potential has taken the relaxation's first steps. No distortion of lower symmetry was looked for, except any that an order of spins or orbitals brings, so the crystal may be unstable against one.", "The crystal's relaxation began in space group I-4m2 with 4 atoms in the primitive cell, and ended within 0.03 Å of the higher symmetry of space group F-43m.", "No lower state came from starting with parallel spins."]}, "run_times": {"relaxation_and_ground_state": ["The learned potential PET-MAD, first guess at the structure, which DFT may not use (4 atoms): 10 s on 4 vCPUs (AMD EPYC).", "Our DFT code, r²SCAN single point, 8 runs (4 atoms): from 5 s (600 k-points, light settings) to 10 s (600 k-points, spin-polarised, light settings) on 4 vCPUs (AMD EPYC), summing to 57 s.", "Our DFT code, r²SCAN relaxation, 3 runs (4 atoms): from 7 s (245 k-points, 4 steps) to 9 s (9×9×9 k-mesh, 4 steps) on 4 vCPUs (AMD EPYC), summing to 24 s.", "Our DFT code, r²SCAN relaxation, 2 runs (4 atoms): 25 s (16×16×16 k-mesh, 11 steps) and 26 s (3,888 k-points, 12 steps) on 16 vCPUs (AMD EPYC).", "Our DFT code, r²SCAN single point with band energies (4 atoms, 9×9×9 k-mesh, bands at 307 k-points): 8 s on 4 vCPUs (AMD EPYC).", "Our DFT code, r²SCAN single point with density of states (4 atoms, 13×13×13 k-mesh): 14 s on 4 vCPUs (AMD EPYC).", "Our DFT code, r²SCAN+SOC single point with density of states (4 atoms, 13×13×13 k-mesh): 17 s on 16 vCPUs (AMD EPYC).", "Together these used 26 vCPU-minutes."]}}